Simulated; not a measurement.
{"formula": "Tl2SnO3", "space_group": "Pnma", "property": "band gap under pressure", "method": {"name": "r²SCAN, from cells of slightly less and more volume with the shape and atoms relaxed, at 0 K", "program": "dft", "known_error": "In our tests of r²SCAN on nine mostly stiff crystals without moments, the gap's dE/d ln V was on average 1.0 eV from the measured one and its dE/dP 7 meV per GPa, though a soft crystal's error per GPa can be many times that."}, "notes": ["The slopes leave out spin–orbit coupling, which can change them.", "The remaining notes are on the crystal's structure and ground state.", "The gap in r²SCAN is typically 20 to 30% too narrow, by our tests."], "caution": "Some of these results are doubtful; see the notes after them.", "values": {"gap_slope_with_pressure_meV_per_GPa": 12.5, "gap_slope_with_log_volume_eV": -0.5, "least_direct_gap_slope_with_log_volume_eV": 1.41, "hydrostatic_bulk_modulus_GPa": 40.1}, "structure": {"cell": {"a": 10.265, "b": 3.247, "c": 12.603}, "sites": [["Tl", "4c", 0.1416, 0.25, 0.1063], ["Tl", "4c", 0.2975, 0.25, 0.3469], ["Sn", "4c", 0.0348, 0.25, 0.6102], ["O", "4c", 0.049, 0.25, 0.3115], ["O", "4c", 0.2046, 0.25, 0.692], ["O", "4c", 0.3945, 0.25, 0.0123]], "relaxed_in": "r²SCAN", "starting_structure": "a calculated one from the Materials Project"}, "ground_state": {"method": "r²SCAN", "program": "dft", "energy_above_hull_meV_per_atom": 0, "band_gap_eV": 1.47, "band_gap_with_spin_orbit_eV": 1.39, "magnetic_order": "none"}, "notes_on_the_results": {"notes": ["With 2% less and more volume (steps of 0.02 in ln V), and the shape and atoms relaxed, the pressure changes by +0.91 and −0.70 GPa, which is a bulk modulus of 40.1 GPa. Each 1% of volume changes a by 0.25%, b by 0.12% and c by 0.63%.", "The r²SCAN gap changes by +13 meV when squeezed and by −7 meV when stretched, so dE/d ln V is −0.50 eV and dE/dP is 12.5 meV per GPa. The two sides differ, so that slope is rough.", "The least direct gap changes by −27 meV when squeezed and by +29 meV when stretched, so its dE/d ln V is 1.41 eV and its dE/dP is −35.1 meV per GPa.", "A slope of under 1 eV in the volume is within the method's error, so even its sign is unsure."]}, "run_times": {"this_property": ["r²SCAN relaxation in a fixed cell, 8 runs (24 atoms, 108 k-points): from 12 s (3 steps) to 64 s (5 steps) on 16 vCPUs, summing to 5.7 min.", "r²SCAN single point with band energies, 3 runs (24 atoms, 24 k-points, bands at 39 k-points): 7 to 16 s each on 16 vCPUs, summing to 37 s.", "Together these used 1.7 vCPU-hours."]}}